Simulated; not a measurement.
{"formula": "RbPrHP3O10", "space_group": "P-1", "property": "band gap", "method": {"name": "HSE06, without phonons or spin–orbit coupling", "program": "our DFT code"}, "notes": ["Real 4f levels can lie within the gap, and absorb light below it.", "Coordinates of k are in the reciprocal axes of the conventional cell.", "The remaining notes are on the crystal's structure and ground state.", "Pr is calculated as trivalent, with its 4f electrons held in the core, so their moment and levels are left out. Its PAW file is pslibrary's, regenerated with an added f projector that was set by agreement with VASP.", "Pr's filled 4f level can really lie above the anions' bands, and narrow the gap greatly. Pr₂O₃'s measured optical gap is 3.9 eV (quoted by Boust et al., arXiv:2110.00400), while in our test HSE06 gave 5.3 with Pr's 4f shell frozen."], "caution": "The crystal's structure or ground state is in some doubt; see the notes after the results.", "structure": {"cell": {"a": 7.102, "b": 7.826, "c": 8.687, "alpha": 74.23, "beta": 74.45, "gamma": 82.9}, "sites": [["Rb", "2i", 0.2042, 0.2102, 0.0268], ["Pr", "2i", 0.2281, 0.133, 0.5097], ["H", "2i", 0.3115, 0.6979, 0.0765], ["P", "2i", 0.1478, 0.5436, 0.6388], ["P", "2i", 0.3213, 0.8051, 0.3443], ["P", "2i", 0.3312, 0.7329, 0.8135], ["O", "2i", 0.0374, 0.3441, 0.3339], ["O", "2i", 0.1319, 0.9234, 0.3716], ["O", "2i", 0.1369, 0.3465, 0.676], ["O", "2i", 0.2021, 0.8947, 0.7621], ["O", "2i", 0.27, 0.6037, 0.4515], ["O", "2i", 0.2869, 0.573, 0.7449], ["O", "2i", 0.2596, 0.6453, 1.0022], ["O", "2i", 0.4039, 0.794, 0.1699], ["O", "2i", 0.4576, 0.8662, 0.4257], ["O", "2i", 0.4523, 0.2461, 0.2403]], "relaxed_in": "r²SCAN", "starting_structure": "a calculated one from the Materials Project"}, "values": {"band_gap_eV": 7.35, "gap_type": "indirect", "valence_top_at": "zone-boundary point k = (0, 0, 0.5)", "conduction_bottom_at": "Γ", "least_direct_gap_eV": 7.41, "least_direct_gap_at": "Γ"}, "ground_state": {"method": "r²SCAN", "program": "our DFT code", "energy_above_hull_meV_per_atom": 0, "band_gap_eV": 6.24, "magnetic_order_without_4f_moments": "none"}, "notes_on_the_results": {"notes": ["The remaining notes are on the crystal's structure and ground state.", "Learned potentials relaxed some other structures of this formula and put them higher, and DFT didn't calculate them, so one may still be lower."], "on_the_method": {"known_error": "In our tests on 19 crystals other than halides to which it gave over 6 eV, HSE06 missed the measured gap, mostly an edge of absorption, by 0.65 eV on average, and was usually too narrow."}}, "run_times": {"this_property": ["Our DFT code, HSE06 single point with band energies (32 atoms, 18 k-points, bands at 7 k-points): 6.0 min on 16 vCPUs (AMD EPYC)."]}}